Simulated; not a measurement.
{"formula": "C10H10O2", "space_group": "P-1", "property": "band gap", "method": {"name": "HSE06, without phonons or spin–orbit coupling, but for the values that name the coupling", "program": "dft", "known_error": ""}, "notes": ["HSE06's band edges were sought on its k-mesh, at points where the ground state's bands lie at or near their edges, and where its own levels pointed to a narrower gap. So a place that symmetry doesn't fix is usually taken from those bands, and is only rough.", "Coordinates of k are in the reciprocal axes of the conventional cell."], "values": {"band_gap_eV": 3.11, "gap_type": "indirect", "valence_top_at": "near k = (−0.55, 0.19, 0.05)", "conduction_bottom_at": "zone-boundary point k = (0.5, −0.5, 0)", "least_direct_gap_eV": 3.14, "least_direct_gap_at": "near k = (−0.55, 0.42, 0.04)", "band_gap_with_spin_orbit_eV": 3.11}, "structure": {"cell": {"a": 7.24, "b": 7.114, "c": 8.724, "alpha": 96.56, "beta": 96.43, "gamma": 116.12}, "sites": [["C", "2i", 0.0387, 0.247, 0.1933], ["C", "2i", 0.0502, 0.2584, 0.0407], ["C", "2i", 0.0772, 0.7586, 0.2369], ["C", "2i", 0.1133, 0.7622, 0.0809], ["C", "2i", 0.2101, 0.2722, 0.3102], ["C", "2i", 0.2325, 0.7759, 0.3568], ["C", "2i", 0.3067, 0.781, 0.051], ["C", "2i", 0.4215, 0.3189, 0.2717], ["C", "2i", 0.4225, 0.7969, 0.3233], ["C", "2i", 0.4603, 0.7995, 0.1697], ["H", "2i", 0.1044, 0.7841, 0.7623], ["H", "2i", 0.1132, 0.2521, 0.6225], ["H", "2i", 0.1958, 0.2857, 0.0025], ["H", "2i", 0.2012, 0.773, 0.4755], ["H", "2i", 0.3352, 0.7808, 0.9318], ["H", "2i", 0.4336, 0.17, 0.2578], ["H", "2i", 0.3909, 0.1857, 0.8549], ["H", "2i", 0.4521, 0.3865, 0.1661], ["H", "2i", 0.4578, 0.1909, 0.5836], ["H", "2i", 0.4588, 0.5708, 0.6294], ["O", "2i", 0.1083, 0.2616, 0.7352], ["O", "2i", 0.1835, 0.2522, 0.4465]], "relaxed_in": "r²SCAN+rVV10", "starting_structure": "a measured one from the Crystallography Open Database"}, "ground_state": {"method": "r²SCAN+rVV10", "program": "dft", "energy_above_hull_meV_per_atom": 181, "band_gap_eV": 2.39, "magnetic_order": "none"}, "notes_on_the_results": {"notes": ["Spin–orbit coupling doesn't change the gap in r²SCAN on this structure, and so is taken not to change HSE06's.", "The remaining notes are on the crystal's structure and ground state.", "Its volume ends 8% smaller than in the measured structure from which it began. The calculation leaves out thermal and zero-point expansion."]}, "run_times": {"this_property": ["HSE06 single point with band energies (44 atoms, 36 k-points, bands at 8 k-points): 25 s on 32 vCPUs (AMD EPYC).", "r²SCAN single point, 2 runs (44 atoms): 6 s (36 k-points) and 14 s (120 k-points) on 16 vCPUs (AMD EPYC).", "r²SCAN single point with band energies, 3 runs (44 atoms, 36 k-points): from 9 s (bands at 15 k-points) to 19 s (bands at 106 k-points) on 16 vCPUs (AMD EPYC), summing to 38 s.", "r²SCAN+SOC single point with band energies (44 atoms, 36 k-points, with a search for the band edges over many further k-points): 15 s on 16 vCPUs (AMD EPYC).", "Together these used 33 vCPU-minutes.", "Of these, the runs added for a study of the band edges with spin–orbit coupling (methods run: r²SCAN, r²SCAN+SOC) used 19 vCPU-minutes.", "A calculation may also rest on runs that weren't added for it."]}}